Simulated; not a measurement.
{"series": "The size of Ta on a site of Ni in metals", "what_changes": "the host", "about": "These values are gathered from the members' own records, and the series may have further members that aren't given here. A pair of members is compared in the methods that have both. The methods disagree on it if two put it in opposite orders, each by more than any stated margin, and it's otherwise too close to tell if one is within that margin. Signs are counted likewise. A percentage is null where the mean size is within the margin. Agreement between methods doesn't show that they're right.", "quantities": [{"quantity": "the relaxation volume, in Å³", "methods_and_checks": ["Plane-wave PAW DFT, from supercells' stresses, with each method on its own lattice. On about 4×4×4 k-points the main method (PBEsol, or RPBE in Fe, Co and Ni) missed 63 measured volumes of solutes and vacancies in elemental metals by just over 25% of their mean size on average, with every clear sign right, which narrowly fails a mark that was set beforehand. It was worst in iron and for both vacancies that were checked, whose contractions came out about twice the measured ones. No compound was checked. The series' departures from straight lines depend on the k-mesh, and are unsure."], "members": [{"member": "B2 NiAl", "PBEsol": 11.9, "r²SCAN": 12.3, "RPBE": 12.6}, {"member": "fluorite-type NiSi2", "PBEsol": 13.6, "r²SCAN": 15.7, "RPBE": 14.8}], "agreement": {"margin": 0.7, "all methods": {"on_each_member's_sign": {"agree": 2, "disagree": 0}, "on_each_pair's_order": {"agree": 1, "disagree": 0}}, "r²SCAN against PBEsol": {"on_each_member's_sign": {"agree": 2, "disagree": 0}, "on_each_pair's_order": {"agree": 1, "disagree": 0}, "mean_difference": 1.25, "mean_absolute_difference_as_percent_of_the_mean_size": 9.8, "mean_absolute_difference_in_changes_between_members_as_percent_of_their_mean_size": 100.0}, "RPBE against PBEsol": {"on_each_member's_sign": {"agree": 2, "disagree": 0}, "on_each_pair's_order": {"agree": 1, "disagree": 0}, "mean_difference": 0.95, "mean_absolute_difference_as_percent_of_the_mean_size": 7.5, "mean_absolute_difference_in_changes_between_members_as_percent_of_their_mean_size": 29.4}}}]}